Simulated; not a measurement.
{"material": "amorphous TiO₂", "defect": "Si in place of Ti", "method": "These results are calculated by density functional theory, in the hybrid HSE06 unless a key names another functional. The film is modelled by 6 periodic cells, with no surface, which were chosen from 8 for a low energy and a wide gap. First the learned potential PET-MAD-S 1.6 quenched them from the melt at about 50 K/ps, with springs to keep hot anions from pairing. r²SCAN then aged each by keeping whichever of over 100 local disturbances lowered it, and r²SCAN+rVV10 relaxed it to zero stress. Plain r²SCAN then relaxed its atoms once more. Each site is a random Ti atom of a cell. The film only relaxes about the defect, and isn't melted or annealed with it, so an impurity that was there during growth may be bonded otherwise. Our plane-wave PAW DFT code relaxed each charge at fixed volume and spin, first in r²SCAN (500 eV) from distorted starts and from the neighbouring charges' structures, and then in HSE06 (450 eV) from the best of those, at Γ. Spin–orbit coupling and zero-point motion are left out. Charged cells have Kumagai and Oba's correction, and vertical levels that of Gake et al., both in our own code, with the film's dielectric constants from perturbation theory in r²SCAN, at Γ in one to three of its cells.", "known_error": "In our tests, mostly on vacancies, H and main-group guests in oxides and nitrides, a site's thermodynamic level in HSE06 moved by 0.05 eV in VASP at the same structures (root mean square), by 0.2 in a cell four times as large, and by 0.2 with 60% more starts, which moved a mean of six sites by 0.1. Most hardly moved, and a few by 1 eV or more. Those starts moved HSE06's vertical levels by 0.4 eV, and formation energies in both HSE06 and r²SCAN by 0.2, apart from two sites in Si₃N₄. Where we compared them, HSE06's gaps of such cells lay from about 1.5 eV under measured ones (SiO₂ and AlN) to about 1 over (Nb₂O₅), so whether a level near an edge is in a real film's gap isn't settled.", "check_against_measurements": "In HSE06, eleven vertical levels in amorphous oxides were 0.9 eV from measured absorption, photoemission and detrapping energies (root mean square), which misses our bar of 0.6, though an absorption also has the attraction that these leave out. The error in a change was 1.2 eV, against 2.1 for predicting none. HSE06's thermodynamic levels in two silicate glasses failed against redox potentials in melts: under 80% of pairs were in order, and changes were worse than predicting none. A melt compensates each charge and these cells don't, and the errors follow the defect's charge, by about 1 eV for each unit.", "definitions": "A level is the Fermi level at which two relaxed charges are equal in energy, whatever barrier lies between them. A vertical level keeps the atoms of its first charge, and has no attraction between electron and hole. Each method's edges are its own highest filled and lowest empty levels of the same cell with nothing added. They can be tail states, and they and the film's own traps can lie on the miscoordinated atoms that a fast quench leaves. U is the level at which a charge gains an electron less that at which it loses one. It is given only at sites where every carrier is on or beside the defect, and the spin on the Si changes in both steps with no bond between anions made or broken, so its mean needn't be the difference of the mean levels. A carrier counts as spread if under about half of it lies in a sphere of 15 atoms' volume. So small a cell can't hold a shallow, hydrogen-like state. A state with no unpaired electron is spin-restricted. Each method has its own state of each charge, which is the lowest that it found, except that one with a spread carrier has to be 0.7 eV lower to count, and one with a carrier trapped elsewhere 0.5 eV. Charges that weren't tried can be lower, as the film itself can trap further carriers. A bond is any contact within 0.45 Å of the covalent radii's sum that no third atom bridges at over 80°. Formation energies have the Fermi level at the method's own valence edge, and exchange atoms with Si and ω-Ti. They leave out what the glass itself gained, where undoing the defect shows a gain. If the Si held all the change, its formal valence would be the charge plus 4. An atom's spin or share is that in its Voronoi cell.", "charges_tried": ["+1", "0", "−1", "−2"], "site": "5 of 6", "place_angstrom": [9.52, 2.36, 8.8], "bonds_of_the_Ti_that_was_there_in_r2scan": "O at 1.73, O at 1.86, O at 1.92, O at 1.93, O at 2.02 Å", "the_host_cells_atoms_by_number_of_bonds_in_r2scan": {"O": {"2": 16, "3": 49, "4": 7}, "Ti": {"5": 12, "6": 21, "7": 3}}, "structure_before_relaxing_made_from_the_r2scan_host": {"lattice_angstrom": [[10.598, 0.088, -0.123], [0.089, 10.547, -0.091], [-0.128, -0.089, 11.126]], "positions_angstrom": {"O1": [3.13, 9.48, 5.54], "O2": [3.75, 8.34, 9.42], "O3": [0.63, 1.91, 8.08], "O4": [7.34, 2.26, 3.4], "O5": [7.53, 2.37, 9.15], "O6": [6.27, 10.16, 5.37], "O7": [8.81, 9.53, 0.02], "O8": [8.12, 7.13, 4.63], "O9": [8.92, 0.26, 5.01], "O10": [9.63, 1.46, 10.42], "O11": [5.44, 4.07, 9.72], "O12": [1.95, 5.38, 2.14], "O13": [6.67, 7.08, 6.96], "O14": [5.39, 8.2, 3.67], "O15": [3.64, 4.04, 0.66], "O16": [0.79, 0.66, 3.8], "O17": [9.02, 5.43, 6.49], "O18": [6.1, 1.52, 6.97], "O19": [10.34, 7.64, 5.94], "O20": [7.91, 5.31, 10.35], "O21": [2.17, 3.1, 3.22], "O22": [5.11, 6.12, 11.08], "O23": [2.23, 6.89, 5.01], "O24": [5.13, 3.42, 3.04], "O25": [3.52, 4.98, 4.67], "O26": [7.21, 5.79, 2.03], "O27": [8.35, 9.03, 6.47], "O28": [0.64, 10.0, 6.58], "O29": [6.01, 10.56, 2.42], "O30": [3.5, 0.93, 7.66], "O31": [9.66, 4.08, 8.82], "O32": [0.9, 4.98, 6.38], "O33": [2.56, 6.31, 10.87], "O34": [4.18, 6.16, 2.51], "O35": [1.37, 2.35, 0.89], "O36": [4.38, 1.67, 1.07], "O37": [5.25, 1.43, 9.38], "O38": [9.12, 7.21, 8.45], "O39": [0.69, 5.95, 9.11], "O40": [3.6, 5.98, 8.48], "O41": [7.16, 1.04, 0.64], "O42": [3.0, 0.09, 2.86], "O43": [9.89, 7.13, 0.0], "O44": [0.43, 8.78, 4.14], "O45": [6.05, 5.76, 4.3], "O46": [0.76, 10.27, 1.14], "O47": [2.78, 3.23, 9.5], "O48": [1.81, 7.35, 7.38], "O49": [5.58, 9.85, 10.35], "O50": [8.08, 4.43, 4.51], "O51": [7.53, 10.13, 8.44], "O52": [6.28, 7.63, 9.26], "O53": [3.29, 3.84, 7.0], "O54": [4.33, 6.8, 6.23], "O55": [10.52, 4.6, 0.42], "O56": [8.95, 1.49, 7.19], "O57": [2.75, 0.55, 10.2], "O58": [6.61, 8.27, 1.22], "O59": [4.0, 8.55, 0.94], "O60": [9.91, 2.73, 2.27], "O61": [2.97, 8.24, 3.13], "O62": [1.12, 8.0, 1.58], "O63": [0.93, 8.61, 9.83], "O64": [8.27, 8.79, 3.0], "O65": [1.73, 1.91, 5.9], "O66": [6.5, 4.29, 7.0], "O67": [9.08, 0.44, 2.24], "O68": [4.9, 9.3, 7.54], "O69": [9.97, 2.68, 5.0], "O70": [6.81, 3.5, 1.24], "O71": [4.1, 1.34, 4.84], "O72": [-0.13, 4.94, 3.57], "Ti73": [7.53, 0.26, 6.55], "Ti74": [-0.62, 4.42, 5.19], "Ti75": [2.81, 5.58, 6.51], "Ti76": [0.62, 4.04, 2.14], "Ti77": [2.39, 1.54, 4.17], "Ti78": [2.83, 2.16, 11.14], "Ti79": [10.36, 1.41, 0.96], "Ti80": [6.63, 4.93, 0.08], "Ti81": [4.56, 0.14, 6.1], "Ti82": [7.0, 7.32, 3.13], "Ti83": [5.91, 1.85, 1.92], "Ti84": [4.88, 7.5, 7.9], "Ti85": [9.0, 1.65, 3.63], "Ti86": [9.2, 8.66, 4.8], "Ti87": [9.77, 5.48, 10.18], "Ti88": [4.16, 10.36, 9.14], "Ti89": [2.43, 2.4, 7.66], "Ti90": [1.58, 8.54, 5.8], "Ti91": [3.72, 4.79, 10.17], "Ti92": [6.8, 0.66, 9.95], "Ti93": [6.84, 4.29, 3.14], "Ti94": [7.78, 9.87, 1.47], "Ti95": [1.46, 9.57, 2.8], "Ti96": [2.67, 6.98, 1.54], "Ti97": [10.57, 8.75, 0.02], "Ti98": [10.46, 6.39, 7.28], "Ti99": [7.19, 5.58, 5.88], "Ti100": [4.5, 9.42, 2.48], "Ti101": [0.01, 1.09, 6.36], "Ti102": [2.07, 7.3, 9.3], "Ti103": [7.72, 8.19, 8.07], "Ti104": [3.97, 6.92, 4.31], "Ti105": [6.11, 2.94, 8.19], "Ti106": [3.55, 4.41, 2.94], "Ti107": [5.35, 7.99, 10.91], "Si108": [9.52, 2.36, 8.8]}}, "gap_in_hse06_ev": 4.22, "gap_in_r2scan_ev": 2.98, "levels": [{"charges": "+1/0", "above_valence_edge_in_hse06_ev": 1.07, "below_conduction_edge_in_hse06_ev": 3.15, "above_valence_edge_in_r2scan_ev": 0.4, "notes_on_hse06": ["Here the spin changes on the atoms beside the Si, and hardly on the Si itself."]}, {"charges": "0/−1", "above_valence_edge_in_hse06_ev": 3.66, "below_conduction_edge_in_hse06_ev": 0.56, "above_valence_edge_in_r2scan_ev": 2.93, "notes_on_hse06": ["Here a carrier lies mainly on the film's atoms beyond the defect's first neighbours at charge −1, in a trap that the film has anyway or that the defect made."]}, {"charges": "−1/−2", "above_valence_edge_in_hse06_ev": 3.67, "below_conduction_edge_in_hse06_ev": 0.55, "above_valence_edge_in_r2scan_ev": 2.98, "notes_on_hse06": ["Here a carrier lies mainly on the film's atoms beyond the defect's first neighbours at charge −1 and −2, in a trap that the film has anyway or that the defect made."]}], "vertical_levels": [{"from_charge": "+1", "to_charge": "0", "above_valence_edge_in_hse06_ev": 2.64, "below_conduction_edge_in_hse06_ev": 1.57}], "states_in_hse06": [{"charge": "+1", "unpaired_electrons": 1, "carriers": "on or beside the defect", "lowest_of_the_charges_tried_at_fermi_levels": "below 1.07 eV", "formation_energy_in_r2scan_ev": 1.02, "correction_included_in_hse06_ev": -0.06, "bonds_of_the_added_Si": "O at 1.65, O at 1.66, O at 1.69, O at 1.78, O at 1.82 Å", "atoms_with_most_spin": [{"atom": "O31", "spin": 0.84, "from_the_added_atom_angstrom": 1.7, "bonds": "Si at 1.69, Ti at 2.20 Å"}], "other_minima": [{"uncorrected_energy_over_this_in_hse06_ev": -0.09, "unpaired_electrons": 1, "carriers": "some trapped elsewhere in the film"}, {"uncorrected_energy_over_this_in_hse06_ev": 1.07, "unpaired_electrons": 1}], "unpaired_electrons_tried_in_either_method": [1], "starts": {"HSE06": 4, "r²SCAN": 10}, "largest_force_ev_per_angstrom": 0.05, "relaxed_positions_of_atoms_that_moved_over_0.15_angstrom": {"O3": [0.57, 2.06, 8.16], "O5": [7.8, 2.34, 9.19], "O6": [6.16, 10.23, 5.56], "O10": [9.82, 1.37, 10.23], "O18": [6.51, 1.81, 6.93], "O20": [8.0, 5.18, 10.28], "O31": [9.64, 3.81, 8.85], "O37": [5.4, 1.44, 9.25], "O53": [3.14, 3.86, 7.0], "O56": [9.12, 1.28, 7.43], "O66": [6.52, 4.44, 7.09], "Ti81": [4.32, 0.0, 6.1], "Ti105": [6.36, 3.01, 8.21], "Si108": [9.56, 2.13, 8.79]}}, {"charge": "0", "unpaired_electrons": 0, "lowest_of_the_charges_tried_at_fermi_levels": "above 1.07 eV and below 3.66 eV", "formation_energy_in_r2scan_ev": 1.42, "bonds_of_the_added_Si": "O at 1.61, O at 1.66, O at 1.68, O at 1.82, O at 1.91 Å", "unpaired_electrons_tried_in_either_method": [0], "starts": {"HSE06": 1, "r²SCAN": 8}, "largest_force_ev_per_angstrom": 0.02, "relaxed_positions_of_atoms_that_moved_over_0.15_angstrom": {"O5": [7.74, 2.33, 9.23], "O6": [6.19, 10.24, 5.56], "O10": [9.81, 1.39, 10.23], "O18": [6.47, 1.81, 6.94], "O31": [9.73, 3.84, 8.95], "O37": [5.39, 1.44, 9.27], "O43": [9.94, 7.05, -0.13], "O53": [3.13, 3.87, 7.0], "O56": [9.11, 1.41, 7.44], "O66": [6.52, 4.44, 7.1], "Ti81": [4.35, 0.0, 6.1], "Ti87": [9.82, 5.27, 10.15], "Ti105": [6.34, 3.0, 8.25]}}, {"charge": "−1", "unpaired_electrons": 1, "carriers": "some trapped elsewhere in the film", "lowest_of_the_charges_tried_at_fermi_levels": "above 3.66 eV and below 3.67 eV", "formation_energy_in_r2scan_ev": 4.35, "correction_included_in_hse06_ev": 0.13, "bonds_of_the_added_Si": "O at 1.61, O at 1.67, O at 1.68, O at 1.78, O at 1.96 Å", "atoms_with_most_spin": [{"atom": "Ti75", "spin": 0.8, "from_the_added_atom_angstrom": 5.6, "bonds": "O at 1.95, O at 2.03, O at 2.06, O at 2.11, O at 2.14, O at 2.22, O at 2.27 Å"}], "unpaired_electrons_tried_in_either_method": [1], "starts": {"HSE06": 2, "r²SCAN": 11}, "largest_force_ev_per_angstrom": 0.027, "relaxed_positions_of_atoms_that_moved_over_0.15_angstrom": {"O5": [7.72, 2.35, 9.23], "O6": [6.2, 10.23, 5.56], "O10": [9.8, 1.4, 10.22], "O18": [6.47, 1.8, 6.94], "O31": [9.72, 3.85, 8.95], "O37": [5.39, 1.44, 9.27], "O56": [9.1, 1.42, 7.44], "O66": [6.49, 4.44, 7.1], "Ti81": [4.35, 0.0, 6.1], "Ti87": [9.83, 5.28, 10.16], "Ti105": [6.32, 2.99, 8.25], "Si108": [9.63, 2.25, 8.8]}}, {"charge": "−2", "unpaired_electrons": 2, "carriers": "some trapped elsewhere in the film", "lowest_of_the_charges_tried_at_fermi_levels": "above 3.67 eV", "formation_energy_in_r2scan_ev": 7.32, "correction_included_in_hse06_ev": 0.26, "bonds_of_the_added_Si": "O at 1.61, O at 1.66, O at 1.68, O at 1.78, O at 1.96 Å", "atoms_with_most_spin": [{"atom": "Ti75", "spin": 0.81, "from_the_added_atom_angstrom": 5.6, "bonds": "O at 1.94, O at 2.04, O at 2.05, O at 2.11, O at 2.15, O at 2.21, O at 2.28 Å"}, {"atom": "Ti93", "spin": 0.8, "from_the_added_atom_angstrom": 6.5, "bonds": "O at 1.92, O at 1.98, O at 2.02, O at 2.11, O at 2.13, O at 2.15 Å"}], "other_minima": [{"uncorrected_energy_over_this_in_hse06_ev": 0.63, "unpaired_electrons": 0}], "unpaired_electrons_tried_in_either_method": [0, 2], "starts": {"HSE06": 4, "r²SCAN": 20}, "largest_force_ev_per_angstrom": 0.012, "relaxed_positions_of_atoms_that_moved_over_0.15_angstrom": {"O5": [7.73, 2.35, 9.24], "O6": [6.21, 10.25, 5.56], "O10": [9.81, 1.39, 10.23], "O18": [6.5, 1.83, 6.94], "O31": [9.74, 3.84, 8.96], "O37": [5.39, 1.46, 9.27], "O43": [9.97, 7.03, -0.09], "O50": [7.99, 4.38, 4.68], "O56": [9.11, 1.41, 7.45], "O66": [6.46, 4.46, 7.14], "Ti81": [4.35, 0.0, 6.09], "Ti87": [9.84, 5.26, 10.18], "Ti105": [6.32, 3.01, 8.27], "Si108": [9.64, 2.23, 8.81]}}]}